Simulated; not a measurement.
{"material": "amorphous Sc₀.₅Zr₀.₅O₁.₅N₀.₁₇ on GaN", "family": "amorphous insulators on GaN and silicon carbide", "design": {"channel": "GaN", "host": "Sc", "guest": "Zr", "share": 0.5, "nitrogen": 0.1}, "what": "one periodic stack of amorphous Sc₀.₅Zr₀.₅O₁.₅N₀.₁₇ and GaN(0001), with two interfaces", "formula": "Ga120Sc20Zr20H18N128O67", "method": "Quenched from the melt with the learned potential PET-MAD, and partly relaxed in r²SCAN with the channel's inner planes held. The barriers use this stack's line-up, HSE06 edges for the channel, and dielectric-dependent PBE0 edges for the vibrating glass. The channel is two mirrored halves, whose backs are capped with hydrogen and face each other across a gap.", "check_against_measurements": {"summary": "Barriers for holes were compared with 18 photoemission values from three groups, mostly of simple oxides on GaN. A change of insulator within one group's values was 0.63 eV off, against 1.03 eV for predicting no change, but among the metal oxides alone it was hardly better than predicting no change. Barriers for electrons failed the same check (1.6 eV off, no better than no change), and oxynitrides, the interface's own dipole and the other properties are unchecked.", "properties": {"barrier for holes": {"bar": "missed, with an error in a change of 0.63 eV, where 0.5 was allowed and predicting no change gives 1.03", "least_change_taken_as_resolved": "0.65 eV"}}, "failed": {"barrier for electrons": "an error in a change of 1.63 eV, against a bar of 0.50 and 1.60 for predicting no change"}}, "known_limit": "Against 12 measured cases on GaN and SiC, ten of this method's conduction edges were within about 0.8 eV, as often high as low. MgO's was about 3 eV too low, and that of an oxide of Al and Ti 1.5 eV too high. So a change in the barrier for electrons between insulators was no better than predicting none.", "caveats": ["By our own rule, a cell is partly crystallised if its cations' strongest Bragg peak is over half a perfect crystal's. Glassy ones have 0.15 to 0.4 of it, and some lie between.", "The hybrid's gaps of these glasses can miss those of real films by about 2 eV either way. Silica's is 9.9 eV against a measured 8.9 (Afanas'ev and Stesmans, 2000), and MgO's barriers on GaN are 2.3 eV for holes and 0.1 for electrons, against a measured 1.2 and 2.8 (Supardan and colleagues, 2019)."], "against_photoemission": "This very pair wasn't compared. In the check's ZrO₂ on GaN, the insulator's conduction edge over the channel's valence edge is 0.32 eV below one group's measured value, and the barrier for holes is 0.75 eV above one group's measured value. Nitrogen moves the valence edge, and this design may miss by another amount.", "quench_ps": 13.8, "partly_crystallised": false, "strongest_bragg_peak_of_the_cations": 0.355, "barriers_ev": {"electrons": 0.741, "holes": 0.915}, "r2scan_gap_at_one_k_point_ev": 1.97, "largest_force_left_ev_angstrom": 0.167, "structure_from_learned_potential": {"lattice_angstrom": [[9.567, 5.524, 0.0], [-9.567, 5.524, 0.0], [0.0, 0.0, 44.733]], "sites_fractional": [["Ga", 0.9963, 0.4988, 0.6265], ["Ga", 0.1655, 0.8344, 0.6272], ["Ga", 0.9982, 0.9998, 0.6289], ["Ga", 0.1659, 0.3352, 0.626], ["Ga", 0.3327, 0.667, 0.6264], ["Ga", 0.3301, 0.1657, 0.627], ["Ga", 0.4985, 0.4956, 0.6282], ["Ga", 0.6632, 0.8294, 0.6272], ["Ga", 0.501, 0.0011, 0.6254], ["Ga", 0.6658, 0.332, 0.6264], ["Ga", 0.8292, 0.6651, 0.6283], ["Ga", 0.8321, 0.1662, 0.628], ["N", 0.1649, 0.6671, 0.6134], ["N", 0.3316, 0.9994, 0.6131], ["N", 0.162, 0.1654, 0.6131], ["N", 0.3337, 0.5007, 0.6128], ["N", 0.5, 0.8334, 0.6124], ["N", 0.4965, 0.3298, 0.6124], ["N", 0.6634, 0.6636, 0.6128], ["N", 0.8315, 0.998, 0.6141], ["N", 0.6672, 0.1658, 0.6119], ["N", 0.8323, 0.5009, 0.6124], ["N", 0.9986, 0.8337, 0.6138], ["N", 0.9985, 0.3336, 0.6127], ["Ga", 0.1664, 0.6667, 0.5692], ["Ga", 0.3332, 0.0001, 0.5691], ["Ga", 0.1656, 0.166, 0.5693], ["Ga", 0.3339, 0.5001, 0.5692], ["Ga", 0.5007, 0.8334, 0.5689], ["Ga", 0.4994, 0.333, 0.5692], ["Ga", 0.6663, 0.6659, 0.5694], ["Ga", 0.8333, 0.9998, 0.5698], ["Ga", 0.6673, 0.167, 0.5688], ["Ga", 0.8331, 0.5004, 0.5691], ["Ga", 0.9995, 0.8333, 0.5697], ["Ga", 0.9995, 0.3332, 0.5691], ["N", 0.0, 0.5, 0.5549], ["N", 0.1667, 0.8333, 0.5549], ["N", 0.0, 0.0, 0.5549], ["N", 0.1667, 0.3333, 0.5549], ["N", 0.3333, 0.6667, 0.5549], ["N", 0.3333, 0.1667, 0.5549], ["N", 0.5, 0.5, 0.5549], ["N", 0.6667, 0.8333, 0.5549], ["N", 0.5, 0.0, 0.5549], ["N", 0.6667, 0.3333, 0.5549], ["N", 0.8333, 0.6667, 0.5549], ["N", 0.8333, 0.1667, 0.5549], ["Ga", 0.0, 0.5, 0.5111], ["Ga", 0.1667, 0.8333, 0.5111], ["Ga", 0.0, 0.0, 0.5111], ["Ga", 0.1667, 0.3333, 0.5111], ["Ga", 0.3333, 0.6667, 0.5111], ["Ga", 0.3333, 0.1667, 0.5111], ["Ga", 0.5, 0.5, 0.5111], ["Ga", 0.6667, 0.8333, 0.5111], ["Ga", 0.5, 0.0, 0.5111], ["Ga", 0.6667, 0.3333, 0.5111], ["Ga", 0.8333, 0.6667, 0.5111], ["Ga", 0.8333, 0.1667, 0.5111], ["N", 0.1667, 0.6667, 0.4968], ["N", 0.3333, 1.0, 0.4968], ["N", 0.1667, 0.1667, 0.4968], ["N", 0.3333, 0.5, 0.4968], ["N", 0.5, 0.8333, 0.4968], ["N", 0.5, 0.3333, 0.4968], ["N", 0.6667, 0.6667, 0.4968], ["N", 0.8333, 1.0, 0.4968], ["N", 0.6667, 0.1667, 0.4968], ["N", 0.8333, 0.5, 0.4968], ["N", 0.0, 0.8333, 0.4968], ["N", 1.0, 0.3333, 0.4968], ["Ga", 0.1667, 0.6667, 0.453], ["Ga", 0.3333, 1.0, 0.453], ["Ga", 0.1667, 0.1667, 0.453], ["Ga", 0.3333, 0.5, 0.453], ["Ga", 0.5, 0.8333, 0.453], ["Ga", 0.5, 0.3333, 0.453], ["Ga", 0.6667, 0.6667, 0.453], ["Ga", 0.8333, 1.0, 0.453], ["Ga", 0.6667, 0.1667, 0.453], ["Ga", 0.8333, 0.5, 0.453], ["Ga", 0.0, 0.8333, 0.453], ["Ga", 1.0, 0.3333, 0.453], ["N", 0.0, 0.5, 0.4387], ["N", 0.1667, 0.8333, 0.4387], ["N", 0.0, 0.0, 0.4387], ["N", 0.1667, 0.3333, 0.4387], ["N", 0.3333, 0.6667, 0.4387], ["N", 0.3333, 0.1667, 0.4387], ["N", 0.5, 0.5, 0.4387], ["N", 0.6667, 0.8333, 0.4387], ["N", 0.5, 0.0, 0.4387], ["N", 0.6667, 0.3333, 0.4387], ["N", 0.8333, 0.6667, 0.4387], ["N", 0.8333, 0.1667, 0.4387], ["Ga", 0.0, 0.5, 0.395], ["Ga", 0.1667, 0.8333, 0.395], ["Ga", 0.0, 0.0, 0.395], ["Ga", 0.1667, 0.3333, 0.395], ["Ga", 0.3333, 0.6667, 0.395], ["Ga", 0.3333, 0.1667, 0.395], ["Ga", 0.5, 0.5, 0.395], ["Ga", 0.6667, 0.8333, 0.395], ["Ga", 0.5, 0.0, 0.395], ["Ga", 0.6667, 0.3333, 0.395], ["Ga", 0.8333, 0.6667, 0.395], ["Ga", 0.8333, 0.1667, 0.395], ["N", 0.1667, 0.6667, 0.3807], ["N", 0.3333, 1.0, 0.3807], ["N", 0.1667, 0.1667, 0.3807], ["N", 0.3333, 0.5, 0.3807], ["N", 0.5, 0.8333, 0.3807], ["N", 0.5, 0.3333, 0.3807], ["N", 0.6667, 0.6667, 0.3807], ["N", 0.8333, 1.0, 0.3807], ["N", 0.6667, 0.1667, 0.3807], ["N", 0.8333, 0.5, 0.3807], ["N", 0.0, 0.8333, 0.3807], ["N", 1.0, 0.3333, 0.3807], ["H", 0.3333, 1.0, 0.3579], ["H", 0.1667, 0.1667, 0.3579], ["H", 0.3333, 0.5, 0.3579], ["H", 0.5, 0.8333, 0.3579], ["H", 0.6667, 0.6667, 0.3579], ["H", 0.6667, 0.1667, 0.3579], ["H", 0.8333, 0.5, 0.3579], ["H", 0.0, 0.8333, 0.3579], ["H", 1.0, 0.3333, 0.3579], ["Ga", 0.0016, 0.5011, 0.0012], ["Ga", 0.1714, 0.8326, 0.9986], ["Ga", 0.0025, 0.9985, 0.9997], ["Ga", 0.1674, 0.3321, 0.0003], ["Ga", 0.3373, 0.6665, 0.998], ["Ga", 0.338, 0.1644, 0.0023], ["Ga", 0.5042, 0.5007, 0.9986], ["Ga", 0.6698, 0.8345, 0.9986], ["Ga", 0.503, 0.9994, 0.9998], ["Ga", 0.6682, 0.3321, 0.9992], ["Ga", 0.8357, 0.6662, 0.9981], ["Ga", 0.8339, 0.1633, 0.003], ["N", 0.1715, 0.6664, 0.014], ["N", 0.3366, 0.9969, 0.0148], ["N", 0.169, 0.1664, 0.0142], ["N", 0.3353, 0.4992, 0.0128], ["N", 0.5014, 0.8321, 0.0135], ["N", 0.502, 0.3345, 0.0144], ["N", 0.6692, 0.6684, 0.0137], ["N", 0.8362, 0.9968, 0.0146], ["N", 0.6671, 0.1657, 0.0147], ["N", 0.8349, 0.4995, 0.0144], ["N", 0.0041, 0.8328, 0.0137], ["N", 0.0019, 0.3329, 0.0147], ["Ga", 0.168, 0.6672, 0.0576], ["Ga", 0.3336, 0.9989, 0.0582], ["Ga", 0.1666, 0.1664, 0.058], ["Ga", 0.3342, 0.5005, 0.0573], ["Ga", 0.5, 0.8329, 0.0574], ["Ga", 0.5009, 0.3343, 0.0579], ["Ga", 0.6674, 0.6671, 0.0573], ["Ga", 0.8334, 0.9983, 0.0582], ["Ga", 0.666, 0.1668, 0.0582], ["Ga", 0.8335, 0.5004, 0.0577], ["Ga", 0.0005, 0.8328, 0.0574], ["Ga", 0.0007, 0.3338, 0.0584], ["N", 0.0, 0.5, 0.0724], ["N", 0.1667, 0.8333, 0.0724], ["N", 0.0, 0.0, 0.0724], ["N", 0.1667, 0.3333, 0.0724], ["N", 0.3333, 0.6667, 0.0724], ["N", 0.3333, 0.1667, 0.0724], ["N", 0.5, 0.5, 0.0724], ["N", 0.6667, 0.8333, 0.0724], ["N", 0.5, 0.0, 0.0724], ["N", 0.6667, 0.3333, 0.0724], ["N", 0.8333, 0.6667, 0.0724], ["N", 0.8333, 0.1667, 0.0724], ["Ga", 0.0, 0.5, 0.1161], ["Ga", 0.1667, 0.8333, 0.1161], ["Ga", 0.0, 0.0, 0.1161], ["Ga", 0.1667, 0.3333, 0.1161], ["Ga", 0.3333, 0.6667, 0.1161], ["Ga", 0.3333, 0.1667, 0.1161], ["Ga", 0.5, 0.5, 0.1161], ["Ga", 0.6667, 0.8333, 0.1161], ["Ga", 0.5, 0.0, 0.1161], ["Ga", 0.6667, 0.3333, 0.1161], ["Ga", 0.8333, 0.6667, 0.1161], ["Ga", 0.8333, 0.1667, 0.1161], ["N", 0.1667, 0.6667, 0.1304], ["N", 0.3333, 1.0, 0.1304], ["N", 0.1667, 0.1667, 0.1304], ["N", 0.3333, 0.5, 0.1304], ["N", 0.5, 0.8333, 0.1304], ["N", 0.5, 0.3333, 0.1304], ["N", 0.6667, 0.6667, 0.1304], ["N", 0.8333, 1.0, 0.1304], ["N", 0.6667, 0.1667, 0.1304], ["N", 0.8333, 0.5, 0.1304], ["N", 0.0, 0.8333, 0.1304], ["N", 1.0, 0.3333, 0.1304], ["Ga", 0.1667, 0.6667, 0.1742], ["Ga", 0.3333, 1.0, 0.1742], ["Ga", 0.1667, 0.1667, 0.1742], ["Ga", 0.3333, 0.5, 0.1742], ["Ga", 0.5, 0.8333, 0.1742], ["Ga", 0.5, 0.3333, 0.1742], ["Ga", 0.6667, 0.6667, 0.1742], ["Ga", 0.8333, 1.0, 0.1742], ["Ga", 0.6667, 0.1667, 0.1742], ["Ga", 0.8333, 0.5, 0.1742], ["Ga", 0.0, 0.8333, 0.1742], ["Ga", 1.0, 0.3333, 0.1742], ["N", 0.0, 0.5, 0.1885], ["N", 0.1667, 0.8333, 0.1885], ["N", 0.0, 0.0, 0.1885], ["N", 0.1667, 0.3333, 0.1885], ["N", 0.3333, 0.6667, 0.1885], ["N", 0.3333, 0.1667, 0.1885], ["N", 0.5, 0.5, 0.1885], ["N", 0.6667, 0.8333, 0.1885], ["N", 0.5, 0.0, 0.1885], ["N", 0.6667, 0.3333, 0.1885], ["N", 0.8333, 0.6667, 0.1885], ["N", 0.8333, 0.1667, 0.1885], ["Ga", 0.0, 0.5, 0.2322], ["Ga", 0.1667, 0.8333, 0.2322], ["Ga", 0.0, 0.0, 0.2322], ["Ga", 0.1667, 0.3333, 0.2322], ["Ga", 0.3333, 0.6667, 0.2322], ["Ga", 0.3333, 0.1667, 0.2322], ["Ga", 0.5, 0.5, 0.2322], ["Ga", 0.6667, 0.8333, 0.2322], ["Ga", 0.5, 0.0, 0.2322], ["Ga", 0.6667, 0.3333, 0.2322], ["Ga", 0.8333, 0.6667, 0.2322], ["Ga", 0.8333, 0.1667, 0.2322], ["N", 0.1667, 0.6667, 0.2465], ["N", 0.3333, 1.0, 0.2465], ["N", 0.1667, 0.1667, 0.2465], ["N", 0.3333, 0.5, 0.2465], ["N", 0.5, 0.8333, 0.2465], ["N", 0.5, 0.3333, 0.2465], ["N", 0.6667, 0.6667, 0.2465], ["N", 0.8333, 1.0, 0.2465], ["N", 0.6667, 0.1667, 0.2465], ["N", 0.8333, 0.5, 0.2465], ["N", 0.0, 0.8333, 0.2465], ["N", 1.0, 0.3333, 0.2465], ["H", 0.3333, 1.0, 0.2694], ["H", 0.1667, 0.1667, 0.2694], ["H", 0.3333, 0.5, 0.2694], ["H", 0.5, 0.8333, 0.2694], ["H", 0.6667, 0.6667, 0.2694], ["H", 0.6667, 0.1667, 0.2694], ["H", 0.8333, 0.5, 0.2694], ["H", 0.0, 0.8333, 0.2694], ["H", 1.0, 0.3333, 0.2694], ["O", 0.4086, 0.8946, 0.7751], ["O", 0.1734, 0.1668, 0.8336], ["O", 0.8315, 0.3553, 0.7959], ["O", 0.3284, 0.1418, 0.9609], ["O", 0.1458, 0.3071, 0.9579], ["Zr", 0.4016, 0.3105, 0.8213], ["O", 0.5027, 0.0023, 0.6674], ["O", 0.0035, 0.5026, 0.6693], ["N", 0.2709, 0.1738, 0.727], ["O", 0.2945, 0.821, 0.8992], ["O", 0.9916, 0.9832, 0.6719], ["O", 0.3498, 0.6884, 0.6677], ["Zr", 0.1217, 0.7437, 0.8651], ["Sc", 0.6646, 0.1408, 0.8129], ["O", 0.0211, 0.0042, 0.9576], ["Sc", 0.3537, 0.0045, 0.9318], ["Sc", 0.5245, 0.6781, 0.9313], ["O", 0.1648, 0.3432, 0.668], ["O", 0.0831, 0.4707, 0.9038], ["O", 0.8321, 0.2788, 0.7265], ["Zr", 0.1654, 0.0047, 0.6992], ["N", 0.026, 0.0926, 0.7794], ["O", 0.2427, 0.6276, 0.7877], ["Sc", 0.9048, 0.7143, 0.7635], ["O", 0.0727, 0.2579, 0.7257], ["Zr", 0.19, 0.1669, 0.9374], ["Zr", 0.4233, 0.1288, 0.7499], ["O", 0.9604, 0.5686, 0.8429], ["O", 0.6566, 0.8072, 0.6692], ["Sc", 0.4826, 0.6436, 0.6926], ["O", 0.7217, 0.0416, 0.7813], ["O", 0.84, 0.5427, 0.7238], ["N", 0.8362, 0.6645, 0.9562], ["O", 0.3539, 0.428, 0.848], ["O", 0.2992, 0.1476, 0.7857], ["Sc", 0.0087, 0.8222, 0.9366], ["O", 0.6571, 0.8533, 0.9574], ["O", 0.1296, 0.9117, 0.8473], ["O", 0.0624, 0.3337, 0.7843], ["N", 0.8376, 0.1812, 0.6702], ["O", 0.5768, 0.3104, 0.7272], ["Zr", 0.0973, 0.9843, 0.8038], ["Sc", 0.7431, 0.8897, 0.8112], ["Sc", 0.5844, 0.914, 0.7496], ["O", 0.8783, 0.8188, 0.8003], ["O", 0.5729, 0.2182, 0.783], ["Sc", 0.7703, 0.4682, 0.822], ["O", 0.3983, 0.1957, 0.9057], ["O", 0.5979, 0.4647, 0.8361], ["O", 0.995, 0.6013, 0.7743], ["N", 0.6627, 0.328, 0.6681], ["O", 0.8334, 0.2156, 0.906], ["O", 0.7197, 0.2845, 0.8474], ["Sc", 0.0193, 0.2091, 0.8219], ["O", 0.0213, 0.4975, 0.9596], ["Zr", 0.99, 0.6556, 0.6936], ["Zr", 0.685, 0.5007, 0.9352], ["Zr", 0.8165, 0.8486, 0.6974], ["O", 0.5687, 0.756, 0.8391], ["Zr", 0.6684, 0.177, 0.6919], ["O", 0.4495, 0.7676, 0.7214], ["O", 0.5411, 0.0456, 0.7258], ["O", 0.6582, 0.337, 0.9588], ["O", 0.177, 0.2474, 0.8961], ["O", 0.6607, 0.664, 0.7212], ["O", 0.7315, 0.4063, 0.8976], ["O", 0.8321, 0.1552, 0.9617], ["O", 0.279, 0.7217, 0.8454], ["Zr", 0.5675, 0.2288, 0.8821], ["Sc", 0.0507, 0.489, 0.8049], ["O", 0.3419, 0.6625, 0.9549], ["Zr", 0.175, 0.659, 0.9336], ["Sc", 0.8968, 0.3817, 0.878], ["Zr", 0.5432, 0.5712, 0.76], ["O", 0.6164, 0.8653, 0.9029], ["O", 0.0519, 0.3794, 0.8463], ["Sc", 0.8981, 0.1494, 0.754], ["O", 0.0231, 0.6875, 0.9042], ["N", 0.1819, 0.8249, 0.956], ["Sc", 0.4157, 0.7727, 0.8097], ["O", 0.52, 0.5181, 0.957], ["O", 0.833, 0.0646, 0.8332], ["Zr", 0.3602, 0.8463, 0.6948], ["O", 0.3881, 0.4778, 0.7268], ["O", 0.4178, 0.1738, 0.8486], ["N", 0.8278, 0.6603, 0.6707], ["O", 0.5375, 0.0484, 0.8992], ["Zr", 0.6771, 0.0293, 0.9323], ["O", 0.2909, 0.1504, 0.6679], ["O", 0.1523, 0.9905, 0.9099], ["Zr", 0.9984, 0.3309, 0.692], ["Sc", 0.9815, 0.3193, 0.9391], ["Zr", 0.4674, 0.8457, 0.8745], ["Sc", 0.2149, 0.4319, 0.8775], ["Zr", 0.6594, 0.4787, 0.6927], ["O", 0.1718, 0.8382, 0.6707], ["Sc", 0.5383, 0.5885, 0.8634], ["O", 0.1639, 0.6731, 0.7181], ["O", 0.7821, 0.9677, 0.7277], ["O", 0.5121, 0.0092, 0.9574], ["Zr", 0.2063, 0.7493, 0.7598], ["O", 0.5689, 0.7488, 0.7787], ["O", 0.2819, 0.9397, 0.7248], ["Sc", 0.7541, 0.3809, 0.7557], ["O", 0.3867, 0.4144, 0.7838], ["O", 0.1189, 0.8622, 0.7744], ["N", 0.4892, 0.479, 0.6706], ["O", 0.706, 0.5378, 0.7756], ["Sc", 0.3112, 0.3248, 0.6924], ["O", 0.6215, 0.5993, 0.9027], ["O", 0.9812, 0.8288, 0.7201], ["Sc", 0.2315, 0.1091, 0.8734], ["O", 0.5236, 0.9643, 0.8355], ["O", 0.3919, 0.6213, 0.8903], ["Zr", 0.2051, 0.2616, 0.7604]]}, "structure_after_r2scan": {"lattice_angstrom": [[9.567, 5.524, 0.0], [-9.567, 5.524, 0.0], [0.0, 0.0, 44.733]], "sites_fractional": [["Ga", 0.9969, 0.5, 0.6266], ["Ga", 0.1645, 0.8349, 0.6264], ["Ga", 0.9986, 0.0006, 0.629], ["Ga", 0.1662, 0.3354, 0.6263], ["Ga", 0.3329, 0.6657, 0.6257], ["Ga", 0.3305, 0.1672, 0.6274], ["Ga", 0.4988, 0.4974, 0.6283], ["Ga", 0.6647, 0.8307, 0.6273], ["Ga", 0.501, 0.0013, 0.6262], ["Ga", 0.6656, 0.3327, 0.6281], ["Ga", 0.8291, 0.6659, 0.6283], ["Ga", 0.8335, 0.1669, 0.6283], ["N", 0.1655, 0.6678, 0.6132], ["N", 0.3325, 0.0006, 0.6134], ["N", 0.1626, 0.1661, 0.6132], ["N", 0.3336, 0.5001, 0.6125], ["N", 0.5003, 0.8343, 0.6127], ["N", 0.4977, 0.3308, 0.6129], ["N", 0.6636, 0.665, 0.6127], ["N", 0.8324, 0.999, 0.614], ["N", 0.667, 0.1666, 0.6128], ["N", 0.8317, 0.5003, 0.6128], ["N", 0.9982, 0.8346, 0.6135], ["N", 0.9992, 0.3348, 0.6128], ["Ga", 0.1663, 0.6667, 0.5691], ["Ga", 0.3335, 0.0005, 0.5693], ["Ga", 0.1657, 0.1662, 0.5694], ["Ga", 0.334, 0.4998, 0.5691], ["Ga", 0.5008, 0.8338, 0.5691], ["Ga", 0.5, 0.3333, 0.5695], ["Ga", 0.6662, 0.6661, 0.5694], ["Ga", 0.8335, 1.0, 0.5698], ["Ga", 0.6672, 0.1673, 0.5694], ["Ga", 0.8328, 0.5001, 0.5694], ["Ga", 0.9991, 0.8335, 0.5696], ["Ga", 0.9997, 0.3334, 0.5692], ["N", 0.0, 0.5, 0.5549], ["N", 0.1667, 0.8333, 0.5549], ["N", 0.0, 0.0, 0.5549], ["N", 0.1667, 0.3333, 0.5549], ["N", 0.3333, 0.6667, 0.5549], ["N", 0.3333, 0.1667, 0.5549], ["N", 0.5, 0.5, 0.5549], ["N", 0.6667, 0.8333, 0.5549], ["N", 0.5, 0.0, 0.5549], ["N", 0.6667, 0.3333, 0.5549], ["N", 0.8333, 0.6667, 0.5549], ["N", 0.8333, 0.1667, 0.5549], ["Ga", 0.0, 0.5, 0.5111], ["Ga", 0.1667, 0.8333, 0.5111], ["Ga", 0.0, 0.0, 0.5111], ["Ga", 0.1667, 0.3333, 0.5111], ["Ga", 0.3333, 0.6667, 0.5111], ["Ga", 0.3333, 0.1667, 0.5111], ["Ga", 0.5, 0.5, 0.5111], ["Ga", 0.6667, 0.8333, 0.5111], ["Ga", 0.5, 0.0, 0.5111], ["Ga", 0.6667, 0.3333, 0.5111], ["Ga", 0.8333, 0.6667, 0.5111], ["Ga", 0.8333, 0.1667, 0.5111], ["N", 0.1667, 0.6667, 0.4968], ["N", 0.3333, 1.0, 0.4968], ["N", 0.1667, 0.1667, 0.4968], ["N", 0.3333, 0.5, 0.4968], ["N", 0.5, 0.8333, 0.4968], ["N", 0.5, 0.3333, 0.4968], ["N", 0.6667, 0.6667, 0.4968], ["N", 0.8333, 1.0, 0.4968], ["N", 0.6667, 0.1667, 0.4968], ["N", 0.8333, 0.5, 0.4968], ["N", 0.0, 0.8333, 0.4968], ["N", 1.0, 0.3333, 0.4968], ["Ga", 0.1667, 0.6667, 0.453], ["Ga", 0.3333, 1.0, 0.453], ["Ga", 0.1667, 0.1667, 0.453], ["Ga", 0.3333, 0.5, 0.453], ["Ga", 0.5, 0.8333, 0.453], ["Ga", 0.5, 0.3333, 0.453], ["Ga", 0.6667, 0.6667, 0.453], ["Ga", 0.8333, 1.0, 0.453], ["Ga", 0.6667, 0.1667, 0.453], ["Ga", 0.8333, 0.5, 0.453], ["Ga", 0.0, 0.8333, 0.453], ["Ga", 1.0, 0.3333, 0.453], ["N", 0.0, 0.5, 0.4387], ["N", 0.1667, 0.8333, 0.4387], ["N", 0.0, 0.0, 0.4387], ["N", 0.1667, 0.3333, 0.4387], ["N", 0.3333, 0.6667, 0.4387], ["N", 0.3333, 0.1667, 0.4387], ["N", 0.5, 0.5, 0.4387], ["N", 0.6667, 0.8333, 0.4387], ["N", 0.5, 0.0, 0.4387], ["N", 0.6667, 0.3333, 0.4387], ["N", 0.8333, 0.6667, 0.4387], ["N", 0.8333, 0.1667, 0.4387], ["Ga", 0.0, 0.5, 0.395], ["Ga", 0.1667, 0.8333, 0.395], ["Ga", 0.0, 0.0, 0.395], ["Ga", 0.1667, 0.3333, 0.395], ["Ga", 0.3333, 0.6667, 0.395], ["Ga", 0.3333, 0.1667, 0.395], ["Ga", 0.5, 0.5, 0.395], ["Ga", 0.6667, 0.8333, 0.395], ["Ga", 0.5, 0.0, 0.395], ["Ga", 0.6667, 0.3333, 0.395], ["Ga", 0.8333, 0.6667, 0.395], ["Ga", 0.8333, 0.1667, 0.395], ["N", 0.1667, 0.6667, 0.3807], ["N", 0.3333, 1.0, 0.3807], ["N", 0.1667, 0.1667, 0.3807], ["N", 0.3333, 0.5, 0.3807], ["N", 0.5, 0.8333, 0.3807], ["N", 0.5, 0.3333, 0.3807], ["N", 0.6667, 0.6667, 0.3807], ["N", 0.8333, 1.0, 0.3807], ["N", 0.6667, 0.1667, 0.3807], ["N", 0.8333, 0.5, 0.3807], ["N", 0.0, 0.8333, 0.3807], ["N", 1.0, 0.3333, 0.3807], ["H", 0.3333, 1.0, 0.3579], ["H", 0.1667, 0.1667, 0.3579], ["H", 0.3333, 0.5, 0.3579], ["H", 0.5, 0.8333, 0.3579], ["H", 0.6667, 0.6667, 0.3579], ["H", 0.6667, 0.1667, 0.3579], ["H", 0.8333, 0.5, 0.3579], ["H", 0.0, 0.8333, 0.3579], ["H", 1.0, 0.3333, 0.3579], ["Ga", 0.0005, 0.5021, 0.0013], ["Ga", 0.1697, 0.834, 0.9986], ["Ga", 0.0015, 1.0, 0.9998], ["Ga", 0.1658, 0.3331, 0.0005], ["Ga", 0.3356, 0.6677, 0.9981], ["Ga", 0.3365, 0.1659, 0.0022], ["Ga", 0.503, 0.5025, 0.9988], ["Ga", 0.668, 0.836, 0.9987], ["Ga", 0.5013, 0.0008, 0.9999], ["Ga", 0.6671, 0.3341, 0.9994], ["Ga", 0.8342, 0.6675, 0.9981], ["Ga", 0.8327, 0.165, 0.0028], ["N", 0.1703, 0.6676, 0.014], ["N", 0.3353, 0.9986, 0.0147], ["N", 0.1679, 0.1676, 0.0144], ["N", 0.334, 0.5005, 0.0129], ["N", 0.4998, 0.8334, 0.0137], ["N", 0.5008, 0.3359, 0.0144], ["N", 0.668, 0.6699, 0.0138], ["N", 0.8352, 0.9986, 0.0144], ["N", 0.666, 0.1671, 0.0146], ["N", 0.8341, 0.5009, 0.0144], ["N", 0.0028, 0.8342, 0.0138], ["N", 0.0006, 0.334, 0.0148], ["Ga", 0.1678, 0.6674, 0.0576], ["Ga", 0.3334, 0.999, 0.0581], ["Ga", 0.1664, 0.1666, 0.0581], ["Ga", 0.334, 0.5006, 0.0573], ["Ga", 0.4998, 0.8331, 0.0574], ["Ga", 0.5006, 0.3345, 0.0579], ["Ga", 0.6673, 0.6674, 0.0573], ["Ga", 0.8334, 0.9987, 0.058], ["Ga", 0.6658, 0.167, 0.0581], ["Ga", 0.8332, 0.5005, 0.0577], ["Ga", 0.0002, 0.8329, 0.0573], ["Ga", 0.0004, 0.3339, 0.0584], ["N", 0.0, 0.5, 0.0724], ["N", 0.1667, 0.8333, 0.0724], ["N", 0.0, 0.0, 0.0724], ["N", 0.1667, 0.3333, 0.0724], ["N", 0.3333, 0.6667, 0.0724], ["N", 0.3333, 0.1667, 0.0724], ["N", 0.5, 0.5, 0.0724], ["N", 0.6667, 0.8333, 0.0724], ["N", 0.5, 0.0, 0.0724], ["N", 0.6667, 0.3333, 0.0724], ["N", 0.8333, 0.6667, 0.0724], ["N", 0.8333, 0.1667, 0.0724], ["Ga", 0.0, 0.5, 0.1161], ["Ga", 0.1667, 0.8333, 0.1161], ["Ga", 0.0, 0.0, 0.1161], ["Ga", 0.1667, 0.3333, 0.1161], ["Ga", 0.3333, 0.6667, 0.1161], ["Ga", 0.3333, 0.1667, 0.1161], ["Ga", 0.5, 0.5, 0.1161], ["Ga", 0.6667, 0.8333, 0.1161], ["Ga", 0.5, 0.0, 0.1161], ["Ga", 0.6667, 0.3333, 0.1161], ["Ga", 0.8333, 0.6667, 0.1161], ["Ga", 0.8333, 0.1667, 0.1161], ["N", 0.1667, 0.6667, 0.1304], ["N", 0.3333, 1.0, 0.1304], ["N", 0.1667, 0.1667, 0.1304], ["N", 0.3333, 0.5, 0.1304], ["N", 0.5, 0.8333, 0.1304], ["N", 0.5, 0.3333, 0.1304], ["N", 0.6667, 0.6667, 0.1304], ["N", 0.8333, 1.0, 0.1304], ["N", 0.6667, 0.1667, 0.1304], ["N", 0.8333, 0.5, 0.1304], ["N", 0.0, 0.8333, 0.1304], ["N", 1.0, 0.3333, 0.1304], ["Ga", 0.1667, 0.6667, 0.1742], ["Ga", 0.3333, 1.0, 0.1742], ["Ga", 0.1667, 0.1667, 0.1742], ["Ga", 0.3333, 0.5, 0.1742], ["Ga", 0.5, 0.8333, 0.1742], ["Ga", 0.5, 0.3333, 0.1742], ["Ga", 0.6667, 0.6667, 0.1742], ["Ga", 0.8333, 1.0, 0.1742], ["Ga", 0.6667, 0.1667, 0.1742], ["Ga", 0.8333, 0.5, 0.1742], ["Ga", 0.0, 0.8333, 0.1742], ["Ga", 1.0, 0.3333, 0.1742], ["N", 0.0, 0.5, 0.1885], ["N", 0.1667, 0.8333, 0.1885], ["N", 0.0, 0.0, 0.1885], ["N", 0.1667, 0.3333, 0.1885], ["N", 0.3333, 0.6667, 0.1885], ["N", 0.3333, 0.1667, 0.1885], ["N", 0.5, 0.5, 0.1885], ["N", 0.6667, 0.8333, 0.1885], ["N", 0.5, 0.0, 0.1885], ["N", 0.6667, 0.3333, 0.1885], ["N", 0.8333, 0.6667, 0.1885], ["N", 0.8333, 0.1667, 0.1885], ["Ga", 0.0, 0.5, 0.2322], ["Ga", 0.1667, 0.8333, 0.2322], ["Ga", 0.0, 0.0, 0.2322], ["Ga", 0.1667, 0.3333, 0.2322], ["Ga", 0.3333, 0.6667, 0.2322], ["Ga", 0.3333, 0.1667, 0.2322], ["Ga", 0.5, 0.5, 0.2322], ["Ga", 0.6667, 0.8333, 0.2322], ["Ga", 0.5, 0.0, 0.2322], ["Ga", 0.6667, 0.3333, 0.2322], ["Ga", 0.8333, 0.6667, 0.2322], ["Ga", 0.8333, 0.1667, 0.2322], ["N", 0.1667, 0.6667, 0.2465], ["N", 0.3333, 1.0, 0.2465], ["N", 0.1667, 0.1667, 0.2465], ["N", 0.3333, 0.5, 0.2465], ["N", 0.5, 0.8333, 0.2465], ["N", 0.5, 0.3333, 0.2465], ["N", 0.6667, 0.6667, 0.2465], ["N", 0.8333, 1.0, 0.2465], ["N", 0.6667, 0.1667, 0.2465], ["N", 0.8333, 0.5, 0.2465], ["N", 0.0, 0.8333, 0.2465], ["N", 1.0, 0.3333, 0.2465], ["H", 0.3333, 1.0, 0.2694], ["H", 0.1667, 0.1667, 0.2694], ["H", 0.3333, 0.5, 0.2694], ["H", 0.5, 0.8333, 0.2694], ["H", 0.6667, 0.6667, 0.2694], ["H", 0.6667, 0.1667, 0.2694], ["H", 0.8333, 0.5, 0.2694], ["H", 0.0, 0.8333, 0.2694], ["H", 1.0, 0.3333, 0.2694], ["O", 0.4125, 0.9028, 0.7762], ["O", 0.1745, 0.1737, 0.8327], ["O", 0.8255, 0.3583, 0.7945], ["O", 0.3266, 0.1459, 0.9609], ["O", 0.1429, 0.3084, 0.9583], ["Zr", 0.4018, 0.3129, 0.8205], ["O", 0.5003, 0.0009, 0.6687], ["O", 0.0036, 0.5072, 0.6692], ["N", 0.2667, 0.1794, 0.727], ["O", 0.2912, 0.823, 0.8994], ["O", 0.9939, 0.988, 0.6717], ["O", 0.3477, 0.6822, 0.6671], ["Zr", 0.118, 0.7472, 0.8648], ["Sc", 0.6432, 0.1467, 0.8117], ["O", 0.0209, 0.0069, 0.9579], ["Sc", 0.3506, 0.0079, 0.9314], ["Sc", 0.5216, 0.682, 0.9313], ["O", 0.1659, 0.3465, 0.668], ["O", 0.0785, 0.4751, 0.9035], ["O", 0.8407, 0.2949, 0.7253], ["Zr", 0.1702, 0.0117, 0.6992], ["N", 0.0221, 0.0981, 0.7791], ["O", 0.2424, 0.6339, 0.7878], ["Sc", 0.909, 0.7212, 0.763], ["O", 0.0737, 0.2675, 0.7262], ["Zr", 0.1885, 0.1708, 0.9371], ["Zr", 0.4226, 0.1466, 0.75], ["O", 0.9568, 0.5726, 0.8421], ["O", 0.662, 0.8164, 0.6692], ["Sc", 0.4892, 0.6538, 0.6934], ["O", 0.7249, 0.0512, 0.7845], ["O", 0.8396, 0.5512, 0.7239], ["N", 0.835, 0.6678, 0.9563], ["O", 0.3513, 0.4274, 0.8486], ["O", 0.2922, 0.152, 0.7852], ["Sc", 0.0051, 0.8265, 0.9361], ["O", 0.6534, 0.8573, 0.9578], ["O", 0.1269, 0.9166, 0.8472], ["O", 0.0589, 0.338, 0.7843], ["N", 0.8405, 0.1792, 0.6705], ["O", 0.5664, 0.3445, 0.7309], ["Zr", 0.0926, 0.9871, 0.8038], ["Sc", 0.7439, 0.8898, 0.8116], ["Sc", 0.5859, 0.9273, 0.7509], ["O", 0.8806, 0.8214, 0.7994], ["O", 0.5597, 0.2408, 0.7866], ["Sc", 0.7657, 0.4732, 0.821], ["O", 0.3948, 0.2047, 0.9056], ["O", 0.5957, 0.4676, 0.8371], ["O", 0.9992, 0.6084, 0.7734], ["N", 0.6619, 0.3266, 0.6703], ["O", 0.8285, 0.2194, 0.9058], ["O", 0.7153, 0.2854, 0.8469], ["Sc", 0.0158, 0.2092, 0.8225], ["O", 0.0217, 0.4994, 0.9598], ["Zr", 0.986, 0.6593, 0.6932], ["Zr", 0.6828, 0.505, 0.9352], ["Zr", 0.8197, 0.8625, 0.6983], ["O", 0.564, 0.7582, 0.8392], ["Zr", 0.6706, 0.1714, 0.6919], ["O", 0.4562, 0.7913, 0.7201], ["O", 0.5729, 0.0942, 0.7327], ["O", 0.6584, 0.3435, 0.9591], ["O", 0.1699, 0.2517, 0.8963], ["O", 0.6655, 0.6764, 0.7211], ["O", 0.7283, 0.4111, 0.8972], ["O", 0.8297, 0.1605, 0.9615], ["O", 0.2777, 0.7263, 0.8456], ["Zr", 0.5626, 0.2343, 0.8818], ["Sc", 0.0473, 0.493, 0.8042], ["O", 0.338, 0.6651, 0.9552], ["Zr", 0.1721, 0.6623, 0.9335], ["Sc", 0.891, 0.3841, 0.8776], ["Zr", 0.5453, 0.5736, 0.7598], ["O", 0.6112, 0.8691, 0.9033], ["O", 0.0458, 0.3811, 0.8461], ["Sc", 0.8969, 0.1629, 0.7552], ["O", 0.0207, 0.6933, 0.9039], ["N", 0.1784, 0.8284, 0.956], ["Sc", 0.416, 0.7749, 0.8101], ["O", 0.5184, 0.5221, 0.9574], ["O", 0.8553, 0.0429, 0.8369], ["Zr", 0.3429, 0.8335, 0.6922], ["O", 0.3918, 0.4935, 0.7262], ["O", 0.4131, 0.1753, 0.8485], ["N", 0.8264, 0.663, 0.6704], ["O", 0.5313, 0.0535, 0.8996], ["Zr", 0.673, 0.0341, 0.9324], ["O", 0.2956, 0.1581, 0.6682], ["O", 0.1515, 0.9961, 0.9098], ["Zr", 0.9992, 0.3355, 0.6921], ["Sc", 0.9805, 0.3226, 0.9384], ["Zr", 0.4643, 0.85, 0.8746], ["Sc", 0.2116, 0.4366, 0.8769], ["Zr", 0.6583, 0.4842, 0.6929], ["O", 0.1668, 0.8377, 0.6696], ["Sc", 0.5339, 0.5901, 0.8637], ["O", 0.1633, 0.6817, 0.7178], ["O", 0.7812, 0.9804, 0.7281], ["O", 0.5081, 0.0125, 0.9577], ["Zr", 0.2115, 0.7585, 0.7599], ["O", 0.5685, 0.7522, 0.7778], ["O", 0.2995, 0.9563, 0.723], ["Sc", 0.7518, 0.3899, 0.7551], ["O", 0.3861, 0.4219, 0.7836], ["O", 0.1241, 0.8714, 0.7738], ["N", 0.4918, 0.4871, 0.6707], ["O", 0.7132, 0.5469, 0.7768], ["Sc", 0.3127, 0.3332, 0.6929], ["O", 0.6186, 0.6045, 0.9031], ["O", 0.9836, 0.837, 0.7197], ["Sc", 0.2268, 0.1157, 0.8729], ["O", 0.5231, 0.9697, 0.8358], ["O", 0.3884, 0.6237, 0.8906], ["Zr", 0.1996, 0.2666, 0.7613]]}, "definitions": "The barrier for holes is the channel's valence edge less the insulator's, and that for electrons is the insulator's conduction edge less the channel's. By our own rule, the glass's valence edge passes over one filled level for every 20 anions, which in oxides usually puts it 0.2 to 0.7 eV under the highest, and with nitrogen can put it further. Its conduction edge passes over up to as many empty levels that are spread over fewer than ten atoms.", "run_times": ["r²SCAN and HSE06 on the channel's crystal (4 atoms): 11 s on 16 vCPUs (Intel Xeon).", "melt, quench and vibrations of the glass with PET-MAD, 6 runs (101 atoms): 1,483 to 1,825 s each on 4 vCPUs (AMD EPYC, Intel Xeon).", "r²SCAN relaxation of the glass in the DFT code, 6 runs (101 atoms): 149 to 513 s each on 16 vCPUs (AMD EPYC, Intel Xeon).", "levels of the glass in the DFT code, once with HSE06 and twice with dielectric-dependent PBE0, 6 runs (101 atoms): 210 to 530 s each on 16 vCPUs (AMD EPYC, Intel Xeon).", "melt and quench of the insulator on the channel with PET-MAD, 10 runs (283 atoms): 1,057 to 1,893 s each on 16 vCPUs (AMD EPYC, Intel Xeon).", "r²SCAN relaxation of the stack in the DFT code, 10 runs (373 atoms): 391 to 630 s each on 16 vCPUs (AMD EPYC, Intel Xeon)."]}